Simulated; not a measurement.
{"formula": "MgV6O5F19", "space_group": "P1", "property": "magnetic ground state among collinear orders", "method": {"name": "r²SCAN+U+rVV10 (U = 1 eV on V)", "program": "dft", "known_error": "On oxides and halides with a U in our tests, it told rightly whether a magnet has a net moment or is an antiferromagnet in 158 of 184, missed measured ordered moments by 0.3 μB on average, and gave an order to 10 of 11 that really have none. Its competing phases and elements may have used any of our builds. Put on one zero, their energies agreed within 0.13 meV per atom in nine of ten, but about one magnetic run in fifty ended in another state."}, "notes": ["The moments are spins alone, and a site's is that within a sphere whose radius is about 0.4 of its atom's shortest bond.", "A label such as V1 counts that element's sites, in the structure's order.", "In our tests on five chlorides and bromides, the gap in r²SCAN with a U was up to 1.5 eV too narrow. We have tested no fluoride, whose gap may be several eV too narrow.", "A U can give moments to a compound with one d electron that really has none, as it does the metal SrVO₃, and VO₂, whose ions really pair."], "caution": "Some of these results are doubtful; see the notes after them.", "values": {"magnetic_order": "antiferromagnetic", "kind_of_order_is_decided_in_this_method": true, "net_moment_μB_per_formula_unit": 0.0, "site_moments_μB": {"V1": [0.07, -0.07], "V2": [0.04, -0.04], "V4": [0.69, -0.69], "V5": [0.73, -0.73], "V6": [0.67, -0.67], "O5": [0.09, -0.09], "F13": [0.04, -0.04], "F16": [0.04, -0.04], "F17": [0.04, -0.04]}, "list_of_orders": [{"order": "the ground state's order (spins opposed in all of the V4–V5 pairs at 4.97 Å, all of the V5–V6 pairs at 5.00 Å and all of the V4–V6 pairs at 5.95 Å)", "energy_meV_per_magnetic_atom": -1.3}, {"order": "spins opposed in all of the V4–V5 pairs at 4.97 Å, all of the V5–V6 pairs at 5.00 Å and none of the V4–V6 pairs at 5.95 Å", "energy_meV_per_magnetic_atom": -1.3}, {"order": "spins opposed in none of the V4–V5 pairs at 4.97 Å, all of the V5–V6 pairs at 5.00 Å and all of the V4–V6 pairs at 5.95 Å", "energy_meV_per_magnetic_atom": -1.3}, {"order": "parallel spins", "energy_meV_per_magnetic_atom": 0}]}, "structure": {"cell": {"a": 5.129, "b": 5.267, "c": 14.445, "alpha": 79.51, "beta": 89.72, "gamma": 89.41}, "sites": [["Mg", "1a", -0.0042, -0.0017, 0.0034], ["V", "1a", 0.2896, 0.8223, 0.8006], ["V", "1a", 0.288, 0.5543, 0.4861], ["V", "1a", 0.3056, 0.1326, 0.1744], ["V", "1a", 0.7438, 0.6149, 0.1702], ["V", "1a", 0.7729, 0.028, 0.4809], ["V", "1a", 0.7748, 0.3155, 0.7919], ["O", "1a", 0.4492, 0.4177, 0.1798], ["O", "1a", 0.4553, 0.7909, 0.5085], ["O", "1a", 0.5337, 0.6365, 0.8288], ["O", "1a", 0.5437, 0.9182, 0.1904], ["O", "1a", 0.953, 0.0685, 0.7804], ["F", "1a", 0.0551, 0.5743, 0.7779], ["F", "1a", 0.0616, 0.2266, 0.4538], ["F", "1a", 0.0562, 0.8457, 0.1383], ["F", "1a", 0.149, 0.4288, 0.5941], ["F", "1a", 0.1409, 0.0656, 0.2802], ["F", "1a", 0.1586, 0.789, 0.9253], ["F", "1a", 0.2993, 0.1806, 0.043], ["F", "1a", 0.3519, 0.5674, 0.3668], ["F", "1a", 0.3454, 0.9319, 0.6826], ["F", "1a", 0.4457, 0.1265, 0.8269], ["F", "1a", 0.5641, 0.3077, 0.5102], ["F", "1a", 0.6391, 0.4481, 0.6811], ["F", "1a", 0.6493, 0.0805, 0.367], ["F", "1a", 0.7024, 0.7553, 0.0427], ["F", "1a", 0.8299, 0.2769, 0.9272], ["F", "1a", 0.8443, 0.9261, 0.5983], ["F", "1a", 0.8595, 0.5601, 0.2822], ["F", "1a", 0.9387, 0.3418, 0.1346], ["F", "1a", 0.9714, 0.734, 0.452]], "relaxed_in": "r²SCAN+U+rVV10 (U = 1 eV on V)", "starting_structure": "a calculated one from the Materials Project"}, "ground_state": {"method": "r²SCAN+U+rVV10", "program": "dft", "energy_above_hull_meV_per_atom": 60}, "notes_on_the_results": {"notes": ["By their coarse meshes of k-points, the list's energies can be several meV off.", "Another structure of this formula, one from the Materials Project in space group P1 too but with its atoms arranged differently, lies 21 meV per atom below the crystal.", "Spins are opposed in all of the V4–V5 pairs at 4.97 Å and in all of the V5–V6 pairs at 4.99 Å. The spins form (−1 1 1) layers 1.1 to 1.5 Å apart, three up and three down.", "This is the lowest state found from 39 collinear starts. The list's distances and energies, per magnetic atom, are from rougher runs with fewer k-points, on the structure relaxed from parallel spins. With the two compared states relaxed and with the full k-points, this state lies 1.5 meV per magnetic atom below parallel spins. The list leaves out further states, from −1.3 up. The atoms that count as magnetic here are half of the V.", "The electrons with a U may settle in several states, and this is the lowest that a search found in this cell."]}}